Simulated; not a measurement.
{"formula": "Cs3AgF5", "space_group": "P4/mbm", "property": "magnetic ordering temperature, exchange couplings and magnons", "method": {"name": "r²SCAN fit to collinear orders' energies, with a classical Monte Carlo", "program": "The DFT code and UppASD 6.0.2", "known_error": "Our tests had too few crystals with such spins to give its error."}, "notes": ["These values belong to the calculated collinear order, which may well not be the real one, and another order would have others.", "The couplings are from the energies of collinear orders, with the relaxed crystal held. 13 runs were made, in cells of up to 36 atoms. The k-meshes have 12 to 24 points.", "The model leaves out anisotropy, which can hold a collinear order against a small gain.", "The Curie–Weiss temperature is much rougher than an ordering temperature, and can have the wrong sign where couplings compete.", "A coupling's neighbours are the number of such pairs that an atom of its first site has, on average.", "With the same couplings, quantum spins S would have mean-field and Curie–Weiss temperatures (S + 1)/S times as large as these classical ones.", "The remaining notes are on the crystal's structure and ground state.", "r²SCAN can choose the wrong magnetic order, or give one to a crystal that really has none."], "caution": "Some of these results are doubtful; see the notes after them.", "values": {"curie_temperature_K": null, "mean_field_temperature_K": null, "curie_weiss_temperature_K": 0.47, "model_keeps_the_order": false, "magnon_bandwidth_meV": null, "mean_spins_with_what_they_induce_μB": {"Ag": 1.0}, "chief_couplings": [{"pair": "Ag–Ag", "distance_Å": 5.53, "neighbours": 4, "J_meV": -0.01}, {"pair": "Ag–Ag", "distance_Å": 8.82, "neighbours": 8, "J_meV": 0.02}]}, "structure": {"cell": {"a": 7.82, "c": 6.872}, "sites": [["Cs", "2a", 0, 0, 0], ["Cs", "4h", 0.1732, 0.6732, 0.5], ["Ag", "2d", 0, 0.5, 0], ["F", "2b", 0, 0, 0.5], ["F", "8k", 0.3644, 0.8644, 0.2056]], "relaxed_in": "r²SCAN", "starting_structure": "a calculated one from the Alexandria database"}, "ground_state": {"method": "r²SCAN", "program": "dft", "energy_above_hull_meV_per_atom": 41, "magnetic_order": "ferromagnetic", "kind_of_order_is_decided_in_this_method": false}, "notes_on_the_results": {"notes": ["They are fitted to E = −Σ J e·e over pairs of unit vectors, so a positive J favours parallel spins. There are 4 couplings, out to 8.8 Å, which take in those of longer bonds. Of the couplings, 2 are too small to tell from none, and taken as none. The fit misses the energies by 0.01 meV per spin, where those energies span 0.21 meV per spin. Divalent silver is like divalent copper, for which KCuF₃ came out over four times too warm, and it has hardly been tested here.", "All of one atom's couplings add up to: Ag +0.12 meV.", "Cooled in UppASD, the model ends in another collinear order, 0.04 meV per spin below this order. That gain is 41.8% of the cooled state's energy. In that state the Ag–Ag pairs at 5.53 Å that are parallel in this order have a mean cosine of −1.00.", "In a classical Monte Carlo (UppASD) the cooled state orders at 0.67 K, against 0.81 K in mean field. Since that state isn't the collinear order that was calculated, neither of its temperatures is given as a value. The order's stiffness depends on distant couplings, which stand in for all longer ones, so the Monte Carlo's figure is rough.", "The remaining notes are on the crystal's structure and ground state.", "The magnetic order is undecided, since the lowest states are too close to rank with confidence.", "Without a U, the gap in r²SCAN of a compound with moments on an open d shell can be several times too narrow."]}, "run_times": {"this_property": ["r²SCAN single point, 4 runs (spin-polarised): from 33 s (18 atoms, 24 k-points) to 70 s (36 atoms, 12 k-points) on 4 vCPUs (Intel Xeon), summing to 3.5 min.", "r²SCAN single point, 9 runs (36 atoms, spin-polarised): from 12 s (18 k-points) to 29 s (16 k-points) on 16 vCPUs (Intel Xeon), summing to 2.7 min.", "UppASD, classical Heisenberg Monte Carlo temperature scan with the model's ground state (2 spins and 12 couplings per cell, supercells of some thousands of spins): 26 s on 16 vCPUs (Intel Xeon).", "Together these used 64 vCPU-minutes."]}}